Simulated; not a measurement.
{"formula": "K4HF3", "space_group": "Pm-3m", "property": "band gap", "method": {"name": "HSE06, without phonons or spin–orbit coupling, but for the values that name the coupling", "program": "dft"}, "structure": {"cell": {"a": 5.374}, "sites": [["K", "1a", 0, 0, 0], ["K", "3c", 0, 0.5, 0.5], ["H", "1b", 0.5, 0.5, 0.5], ["F", "3d", 0.5, 0, 0]], "relaxed_in": "r²SCAN", "starting_structure": "a calculated one from the Alexandria database"}, "values": {"band_gap_eV": 5.48, "gap_type": "indirect", "valence_top_at": "R", "conduction_bottom_at": "Γ", "least_direct_gap_eV": 6.15, "least_direct_gap_at": "R", "band_gap_with_spin_orbit_eV": 5.48}, "ground_state": {"method": "r²SCAN", "program": "dft", "energy_above_hull_meV_per_atom": 6, "band_gap_eV": 4.69, "magnetic_order": "none"}, "notes_on_the_results": {"notes": ["Spin–orbit coupling doesn't change the gap in r²SCAN on this structure, and so is taken not to change HSE06's."], "on_the_method": {"known_error": "In our tests on ten ionic halides to which it gave 4 to 6 eV, HSE06 was 1.1 to 2.6 eV narrower than the measured band gap."}}, "run_times": {"this_property": ["HSE06 single point (8 atoms, 32 k-points): 4 s on 16 vCPUs (AMD EPYC).", "r²SCAN+SOC single point with band energies (8 atoms, 54 k-points, with a search for the band edges over many further k-points): 4 s on 16 vCPUs (AMD EPYC).", "Together these used 2.1 vCPU-minutes.", "Of these, the runs added for a study of the band edges with spin–orbit coupling (methods run: r²SCAN+SOC) used 64 vCPU-seconds.", "A calculation may also rest on runs that weren't added for it."]}}